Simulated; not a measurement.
{"formula": "NaCdZr2F11", "space_group": "C2/m", "property": "band gap", "method": {"name": "HSE06, without phonons or spin–orbit coupling, but for the values that name the coupling", "program": "dft"}, "notes": ["Coordinates of k are in the reciprocal axes of the conventional cell."], "caution": "The crystal's structure or ground state is in some doubt; see the notes after the results.", "structure": {"cell": {"a": 9.37, "b": 6.94, "c": 7.893, "beta": 116.1}, "sites": [["Na", "2a", 0, 0, 0], ["Cd", "2c", 0, 0, 0.5], ["Zr", "4i", 0.5035, 0, 0.7715], ["F", "2d", 0, 0.5, 0.5], ["F", "4g", 0, 0.3335, 0], ["F", "4i", 0.264, 0, 0.6506], ["F", "4i", 0.2634, 0, 0.1062], ["F", "8j", 0.0051, 0.2137, 0.2957]], "relaxed_in": "r²SCAN", "starting_structure": "a calculated one from the Open Quantum Materials Database"}, "values": {"band_gap_eV": 8.27, "gap_type": "indirect", "valence_top_at": "zone-boundary point k = (0, 0, 0.5)", "conduction_bottom_at": "Γ", "least_direct_gap_eV": 8.31, "least_direct_gap_at": "Γ", "band_gap_with_spin_orbit_eV": 8.26}, "ground_state": {"method": "r²SCAN", "program": "dft", "energy_above_hull_meV_per_atom": 12, "band_gap_eV": 6.77, "magnetic_order": "none"}, "notes_on_the_results": {"notes": ["The gap with spin–orbit coupling is HSE06's, less the 0.01 eV that the coupling takes from the gap in r²SCAN on this structure.", "The remaining notes are on the crystal's structure and ground state.", "The crystal's relaxation moved far from the starting structure."], "on_the_method": {"known_error": "In our tests on 19 halides to which it gave over 6 eV, HSE06 was 2 eV narrower than the measured gap on average."}}, "run_times": {"this_property": ["HSE06 single point with band energies (15 atoms, 30 k-points, bands at 8 k-points): 24 s on 16 vCPUs (Intel Xeon).", "r²SCAN+SOC single point with band energies (15 atoms, 45 k-points, with a search for the band edges over many further k-points): 29 s on 16 vCPUs (Intel Xeon).", "Together these used 14 vCPU-minutes.", "Of these, the runs added for a study of the band edges with spin–orbit coupling (methods run: r²SCAN+SOC) used 7.7 vCPU-minutes.", "A calculation may also rest on runs that weren't added for it."]}}